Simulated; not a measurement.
{"pair": "He–Mn", "atomic_numbers": [2, 25], "series": ["Short-range repulsion between He and another atom", "Short-range repulsion between Mn and another atom"], "about": "The energy of two neutral atoms as they're pushed together, over that of the separate atoms in the same method. It sets how an ion scatters and slows in plasma etching, sputtering and implantation. Each value is that of the lowest electronic state found with the nuclei at rest. A real collision can be too fast to stay in that state, and can eject electrons, and in a solid the neighbours change the last few eV.", "method": "All-electron calculations in PySCF, spin-unrestricted, with scalar relativity (spin-free X2C), Gaussian nuclei, density fitting and no spin–orbit coupling. The basis is Dyall's uncontracted all-electron triple-zeta one, to which we added even-tempered diffuse functions, and d and f functions in its gaps. It has no counterpoise correction. Of the functionals, r²SCAN is the main one, and only ωB97M-V has a term for dispersion.", "search": "At each distance r²SCAN searched the spins and the numbers of filled σ, π, δ and φ orbitals, in the like double-zeta basis, with real orbitals and the symmetry C2v. It moved one electron at a time, tried the neighbouring distances' configurations and orbitals, and tried opposite spins on the two atoms. The other methods ranked up to twelve of its configurations within 2 eV of its lowest, in that basis. Its own lowest few and each of theirs were then run in the triple-zeta basis, where each method gives its lowest. They all start from r²SCAN's orbitals, so they can miss a state that it puts higher or lacks, as where Hartree–Fock would part the two spins further, or slide into another of the same symmetry. No solution's stability was tested, so one may be a saddle point, and too high. For each free atom, up to eight within 2 eV were run in every method. A d-block atom was also run from every high-spin filling of its s and d orbitals, and of their hybrids. Under about 100 eV, Hartree–Fock then made a like search of its own for the pair, and gives the lower of its two results. MP2 and CCSD(T) weren't run on that search's states.", "correlated_methods": "CCSD(T) is unrestricted MP2 in the triple-zeta basis, plus the difference between CCSD(T) and MP2 in the double-zeta one, without its highest empty orbitals. For the pair it's the lowest over the configurations that are lowest in r²SCAN, ωB97M-V or MP2. A run with an amplitude over 0.6 has broken down, and isn't counted, for the pair or for an atom. CCSD(T) also needs the same Hartree–Fock determinant in both bases. So under 100 eV it isn't given where a jump in the difference between their MP2 correlation energies suggests otherwise, as at about 0.2% of points. MP2 and CCSD(T) correlate all 27 electrons.", "formulas": "ZBL, Kr–C and Molière aren't calculations of this pair. They're the general screened Coulomb formulas that simulators of sputtering and implantation use, with the last two on Firsov's screening length, as in SDTrimSP's manual (Mutzke et al., report IPP 2019-02).", "numerical_checks": "A sample of 89 pairs was searched again, about twice as widely. Atoms with open d shells are the hardest to search, and there is one such atom in 39 of those pairs, and two in 14. Of the sample's 1845 distances, the second search was over 0.05 eV lower at 5 (at worst by 0.08 eV, for Mg–La at 2.2 Å, or 4% of its energy of 2.11 eV), and the first at 4 (at worst by 0.12 eV, for Br–Zr at 2 Å, or 7.1% of its energy of -1.67 eV). At 24 test geometries of 12 pairs, a much finer grid, exact integrals on the same density, and dropping fewer nearly dependent functions each moved r²SCAN's repulsion by at most 0.004 eV, and at most 0.7%.", "lab_check": "This sort of pair hasn't been checked against measurements, which we have only for pairs of noble gases. Pairs of noble gases missed our check against 26 curves of 14 pairs, which were fitted to the scattering of fast beams between 1954 and 1974, and mostly come from one review (Leonas, Sov. Phys. Usp. 15, 266 (1973)). At the middles of those curves, from 0.4 to 78 eV, r²SCAN's closest approach is off by a mean 5.4% (the mark was 5%, the signed mean is +3.7% and the worst 13%), CCSD(T)'s by 5.4% and the ZBL formula's by 9.7%. In its changes between pairs, of a mean 0.61 Å, r²SCAN is off by 21% (the mark was a third), with the right sign in 219 of the 222 over 0.1 Å.", "free_atoms_in_r²SCAN": {"He": {"spin": 0, "highest_filled_level_eV": -16.54}, "Mn": {"spin": 5, "highest_filled_level_eV": -4.55}}, "energies_eV": [{"distance_Å": 0.05, "r²SCAN": 10024.6, "LDA": 10023.1, "PBE0": 10024.9, "ωB97M-V": 10026.1, "Hartree–Fock": 10029.8, "MP2": 10025.1, "CCSD(T)": 10026.7, "ZBL": 10025.4, "Kr–C": 10259.0, "Molière": 9760.2}, {"distance_Å": 0.07, "r²SCAN": 6345.2, "LDA": 6342.8, "PBE0": 6344.9, "ωB97M-V": 6346.1, "Hartree–Fock": 6350.3, "MP2": 6344.9, "CCSD(T)": 6346.4, "ZBL": 6331.0, "Kr–C": 6492.6, "Molière": 6176.7}, {"distance_Å": 0.1, "r²SCAN": 3755.2, "LDA": 3752.5, "PBE0": 3754.8, "ωB97M-V": 3755.7, "Hartree–Fock": 3760.6, "MP2": 3754.5, "CCSD(T)": 3756.1, "ZBL": 3741.4, "Kr–C": 3841.2, "Molière": 3664.4}, {"distance_Å": 0.125, "r²SCAN": 2649.3, "LDA": 2646.2, "PBE0": 2648.8, "ωB97M-V": 2649.7, "Hartree–Fock": 2654.5, "MP2": 2648.6, "CCSD(T)": 2650.2, "ZBL": 2626.9, "Kr–C": 2699.5, "Molière": 2580.5}, {"distance_Å": 0.15, "r²SCAN": 1965.8, "LDA": 1962.5, "PBE0": 1965.3, "ωB97M-V": 1966.2, "Hartree–Fock": 1971.1, "MP2": 1965.3, "CCSD(T)": 1966.8, "ZBL": 1935.0, "Kr–C": 1992.3, "Molière": 1907.2}, {"distance_Å": 0.2, "r²SCAN": 1179.3, "LDA": 1176.0, "PBE0": 1178.9, "ωB97M-V": 1179.8, "Hartree–Fock": 1184.5, "MP2": 1179.1, "CCSD(T)": 1180.5, "ZBL": 1151.6, "Kr–C": 1195.1, "Molière": 1147.6}, {"distance_Å": 0.25, "r²SCAN": 749.9, "LDA": 747.1, "PBE0": 749.6, "ωB97M-V": 750.3, "Hartree–Fock": 754.3, "MP2": 749.7, "CCSD(T)": 750.9, "ZBL": 742.3, "Kr–C": 780.0, "Molière": 753.7}, {"distance_Å": 0.3, "r²SCAN": 493.9, "LDA": 491.5, "PBE0": 493.6, "ωB97M-V": 494.2, "Hartree–Fock": 497.7, "MP2": 493.6, "CCSD(T)": 494.8, "ZBL": 504.4, "Kr–C": 537.7, "Molière": 525.8}, {"distance_Å": 0.35, "r²SCAN": 335.6, "LDA": 333.4, "PBE0": 335.3, "ωB97M-V": 335.6, "Hartree–Fock": 339.7, "MP2": 335.3, "CCSD(T)": 336.4, "ZBL": 356.0, "Kr–C": 385.3, "Molière": 383.4}, {"distance_Å": 0.4, "r²SCAN": 234.9, "LDA": 232.8, "PBE0": 234.6, "ωB97M-V": 234.8, "Hartree–Fock": 238.1, "MP2": 234.7, "CCSD(T)": 235.3, "ZBL": 258.9, "Kr–C": 284.1, "Molière": 289.0}, {"distance_Å": 0.45, "r²SCAN": 169.3, "LDA": 167.1, "PBE0": 168.9, "ωB97M-V": 169.1, "Hartree–Fock": 172.4, "MP2": 169.2, "CCSD(T)": 169.5, "ZBL": 192.8, "Kr–C": 214.2, "Molière": 223.5}, {"distance_Å": 0.5, "r²SCAN": 125.3, "LDA": 123.1, "PBE0": 124.8, "ωB97M-V": 125.1, "Hartree–Fock": 128.6, "MP2": 125.2, "CCSD(T)": 125.5, "ZBL": 146.4, "Kr–C": 164.5, "Molière": 176.4}, {"distance_Å": 0.6, "r²SCAN": 73.47, "LDA": 71.2, "PBE0": 73.13, "ωB97M-V": 73.39, "Hartree–Fock": 77.27, "MP2": 73.45, "CCSD(T)": 73.91, "ZBL": 88.6, "Kr–C": 101.2, "Molière": 114.8}, {"distance_Å": 0.7, "r²SCAN": 45.77, "LDA": 43.58, "PBE0": 45.64, "ωB97M-V": 45.84, "Hartree–Fock": 49.64, "MP2": 45.95, "CCSD(T)": 46.46, "ZBL": 56.34, "Kr–C": 65.09, "Molière": 77.77}, {"distance_Å": 0.8, "r²SCAN": 29.11, "LDA": 27.25, "PBE0": 29.1, "ωB97M-V": 29.33, "Hartree–Fock": 32.98, "MP2": 29.46, "CCSD(T)": 29.98, "ZBL": 37.21, "Kr–C": 43.37, "Molière": 54.16}, {"distance_Å": 0.9, "r²SCAN": 18.69, "LDA": 16.94, "PBE0": 18.72, "ωB97M-V": 18.89, "Hartree–Fock": 22.35, "MP2": 19.26, "CCSD(T)": 19.54, "ZBL": 25.3, "Kr–C": 29.73, "Molière": 38.45}, {"distance_Å": 1.0, "r²SCAN": 12.21, "LDA": 10.59, "PBE0": 12.27, "ωB97M-V": 12.38, "Hartree–Fock": 15.2, "MP2": 12.85, "CCSD(T)": 13.02, "ZBL": 17.6, "Kr–C": 20.85, "Molière": 27.69}, {"distance_Å": 1.1, "r²SCAN": 8.239, "LDA": 6.766, "PBE0": 8.325, "ωB97M-V": 8.389, "Hartree–Fock": 10.27, "MP2": 8.8, "CCSD(T)": 8.992, "ZBL": 12.49, "Kr–C": 14.91, "Molière": 20.16}, {"distance_Å": 1.2, "r²SCAN": 5.683, "LDA": 4.525, "PBE0": 5.875, "ωB97M-V": 5.966, "Hartree–Fock": 7.06, "MP2": 6.29, "CCSD(T)": 6.235, "ZBL": 8.997, "Kr–C": 10.83, "Molière": 14.8}, {"distance_Å": 1.3, "r²SCAN": 3.862, "LDA": 3.221, "PBE0": 4.053, "ωB97M-V": 4.213, "Hartree–Fock": 4.976, "MP2": 4.497, "CCSD(T)": 4.352, "ZBL": 6.572, "Kr–C": 7.965, "Molière": 10.95}, {"distance_Å": 1.4, "r²SCAN": 2.72, "LDA": 2.17, "PBE0": 2.901, "ωB97M-V": 3.037, "Hartree–Fock": 3.618, "MP2": 3.28, "CCSD(T)": 3.146, "ZBL": 4.86, "Kr–C": 5.923, "Molière": 8.152}, {"distance_Å": 1.5, "r²SCAN": 1.993, "LDA": 1.523, "PBE0": 2.16, "ωB97M-V": 2.274, "Hartree–Fock": 2.717, "MP2": 2.47, "CCSD(T)": 2.356, "ZBL": 3.633, "Kr–C": 4.444, "Molière": 6.099}, {"distance_Å": 1.6, "r²SCAN": 1.518, "LDA": 1.117, "PBE0": 1.666, "ωB97M-V": 1.762, "Hartree–Fock": 2.103, "MP2": 1.913, "CCSD(T)": 1.823, "ZBL": 2.743, "Kr–C": 3.359, "Molière": 4.584}, {"distance_Å": 1.8, "r²SCAN": 0.967, "LDA": 0.672, "PBE0": 1.066, "ωB97M-V": 1.133, "Hartree–Fock": 1.35, "MP2": 1.219, "CCSD(T)": 1.166, "ZBL": 1.607, "Kr–C": 1.954, "Molière": 2.618}, {"distance_Å": 2.0, "r²SCAN": 0.659, "LDA": 0.437, "PBE0": 0.709, "ωB97M-V": 0.751, "Hartree–Fock": 0.911, "MP2": 0.805, "CCSD(T)": 0.775, "ZBL": 0.973, "Kr–C": 1.157, "Molière": 1.515}, {"distance_Å": 2.2, "r²SCAN": 0.458, "LDA": 0.284, "PBE0": 0.469, "ωB97M-V": 0.492, "Hartree–Fock": 0.623, "MP2": 0.532, "CCSD(T)": 0.516, "ZBL": 0.606, "Kr–C": 0.695, "Molière": 0.885}, {"distance_Å": 2.4, "r²SCAN": 0.317, "LDA": 0.176, "PBE0": 0.303, "ωB97M-V": 0.313, "Hartree–Fock": 0.424, "MP2": 0.347, "CCSD(T)": 0.337, "ZBL": 0.387, "Kr–C": 0.422, "Molière": 0.521}, {"distance_Å": 2.6, "r²SCAN": 0.217, "LDA": 0.102, "PBE0": 0.191, "ωB97M-V": 0.194, "Hartree–Fock": 0.285, "MP2": 0.222, "CCSD(T)": 0.215, "ZBL": 0.253, "Kr–C": 0.258, "Molière": 0.309}, {"distance_Å": 2.8, "r²SCAN": 0.146, "LDA": 0.052, "PBE0": 0.117, "ωB97M-V": 0.116, "Hartree–Fock": 0.19, "MP2": 0.139, "CCSD(T)": 0.134, "ZBL": 0.168, "Kr–C": 0.159, "Molière": 0.185}, {"distance_Å": 3.0, "r²SCAN": 0.096, "LDA": 0.022, "PBE0": 0.069, "ωB97M-V": 0.067, "Hartree–Fock": 0.125, "MP2": 0.084, "CCSD(T)": 0.081, "ZBL": 0.114, "Kr–C": 0.098, "Molière": 0.111}, {"distance_Å": 3.25, "r²SCAN": 0.055, "LDA": 0.002, "PBE0": 0.034, "ωB97M-V": 0.032, "Hartree–Fock": 0.073, "MP2": 0.043, "CCSD(T)": 0.042, "ZBL": 0.071, "Kr–C": 0.054, "Molière": 0.059}], "closest_approach": {"about": "The turning point of a head-on collision with that energy in the centre-of-mass frame, by interpolating each method's energies.", "values": [{"energy_eV": 1, "distance_Å": {"r²SCAN": 1.784, "LDA": 1.64, "PBE0": 1.831, "ωB97M-V": 1.86, "Hartree–Fock": 1.952, "MP2": 1.894, "CCSD(T)": 1.874, "ZBL": 1.989, "Kr–C": 2.057, "Molière": 2.154}, "formulas'_errors_in_%_of_r²SCAN's_distance": {"ZBL": 11.5, "Kr–C": 15.3, "Molière": 20.8}, "of_the_methods_but_Hartree–Fock": {"spread_in_%_of_r²SCAN's_distance": 14.2, "against_ZBL": "all stop the atoms closer together"}}, {"energy_eV": 3, "distance_Å": {"r²SCAN": 1.371, "LDA": 1.319, "PBE0": 1.389, "ωB97M-V": 1.404, "Hartree–Fock": 1.464, "MP2": 1.43, "CCSD(T)": 1.416, "ZBL": 1.568, "Kr–C": 1.641, "Molière": 1.751}, "formulas'_errors_in_%_of_r²SCAN's_distance": {"ZBL": 14.4, "Kr–C": 19.7, "Molière": 27.7}, "of_the_methods_but_Hartree–Fock": {"spread_in_%_of_r²SCAN's_distance": 8.1, "against_ZBL": "all stop the atoms closer together"}}, {"energy_eV": 10, "distance_Å": {"r²SCAN": 1.05, "LDA": 1.013, "PBE0": 1.052, "ωB97M-V": 1.054, "Hartree–Fock": 1.107, "MP2": 1.065, "CCSD(T)": 1.071, "ZBL": 1.167, "Kr–C": 1.226, "Molière": 1.331}, "formulas'_errors_in_%_of_r²SCAN's_distance": {"ZBL": 11.2, "Kr–C": 16.7, "Molière": 26.7}, "of_the_methods_but_Hartree–Fock": {"spread_in_%_of_r²SCAN's_distance": 5.6, "against_ZBL": "all stop the atoms closer together"}}, {"energy_eV": 30, "distance_Å": {"r²SCAN": 0.793, "LDA": 0.779, "PBE0": 0.793, "ωB97M-V": 0.795, "Hartree–Fock": 0.824, "MP2": 0.796, "CCSD(T)": 0.8, "ZBL": 0.855, "Kr–C": 0.898, "Molière": 0.975}, "formulas'_errors_in_%_of_r²SCAN's_distance": {"ZBL": 7.8, "Kr–C": 13.1, "Molière": 22.9}, "of_the_methods_but_Hartree–Fock": {"spread_in_%_of_r²SCAN's_distance": 2.6, "against_ZBL": "all stop the atoms closer together"}}, {"energy_eV": 100, "distance_Å": {"r²SCAN": 0.54, "LDA": 0.536, "PBE0": 0.54, "ωB97M-V": 0.54, "Hartree–Fock": 0.547, "MP2": 0.54, "CCSD(T)": 0.541, "ZBL": 0.575, "Kr–C": 0.603, "Molière": 0.634}, "formulas'_errors_in_%_of_r²SCAN's_distance": {"ZBL": 6.4, "Kr–C": 11.5, "Molière": 17.4}, "of_the_methods_but_Hartree–Fock": {"spread_in_%_of_r²SCAN's_distance": 0.9, "against_ZBL": "all stop the atoms closer together"}}, {"energy_eV": 300, "distance_Å": {"r²SCAN": 0.3653, "LDA": 0.3643, "PBE0": 0.3652, "ωB97M-V": 0.3653, "Hartree–Fock": 0.367, "MP2": 0.3652, "CCSD(T)": 0.3656, "ZBL": 0.3763, "Kr–C": 0.3908, "Molière": 0.3931}, "formulas'_errors_in_%_of_r²SCAN's_distance": {"ZBL": 3.0, "Kr–C": 7.0, "Molière": 7.6}, "of_the_methods_but_Hartree–Fock": {"spread_in_%_of_r²SCAN's_distance": 0.4, "against_ZBL": "all stop the atoms closer together"}}, {"energy_eV": 1000, "distance_Å": {"r²SCAN": 0.2177, "LDA": 0.2173, "PBE0": 0.2176, "ωB97M-V": 0.2177, "Hartree–Fock": 0.2182, "MP2": 0.2176, "CCSD(T)": 0.2178, "ZBL": 0.2153, "Kr–C": 0.2199, "Molière": 0.2154}, "formulas'_errors_in_%_of_r²SCAN's_distance": {"ZBL": -1.1, "Kr–C": 1.0, "Molière": -1.0}, "of_the_methods_but_Hartree–Fock": {"spread_in_%_of_r²SCAN's_distance": 0.2, "against_ZBL": "all stop the atoms farther apart"}}, {"energy_eV": 3000, "distance_Å": {"r²SCAN": 0.1156, "LDA": 0.1155, "PBE0": 0.1156, "ωB97M-V": 0.1156, "Hartree–Fock": 0.1157, "MP2": 0.1156, "CCSD(T)": 0.1156, "ZBL": 0.1151, "Kr–C": 0.1171, "Molière": 0.1138}, "formulas'_errors_in_%_of_r²SCAN's_distance": {"ZBL": -0.4, "Kr–C": 1.3, "Molière": -1.6}, "of_the_methods_but_Hartree–Fock": {"spread_in_%_of_r²SCAN's_distance": 0.1, "against_ZBL": "all stop the atoms farther apart"}}]}, "momentum_transfer_cross_section": {"about": "The classical scattering integral of 1 − cos θ over the impact area, at that energy in the centre-of-mass frame, by our own quadrature. A calculated curve counts only where it's positive, so the pair's attraction is left out. The nuclear stopping is the energy that the moving atom loses to one at rest, integrated over the impact area, and so is that area times half its loss in a head-on collision. It's for the elements' mean masses, and leaves out electronic stopping.", "values": [{"energy_eV": 100, "area_Å²": {"r²SCAN": 1.19, "LDA": 1.17, "PBE0": 1.19, "ωB97M-V": 1.19, "Hartree–Fock": 1.25, "MP2": 1.19, "CCSD(T)": 1.2, "ZBL": 1.36, "Kr–C": 1.5, "Molière": 1.72}, "formulas'_errors_in_%_of_r²SCAN's_area": {"ZBL": 14.1, "Kr–C": 25.7, "Molière": 44.5}, "nuclear_stopping": {"He on Mn": {"energy_in_the_laboratory_eV": 107, "eV_Å²": {"r²SCAN": 16.2, "ZBL": 18.5}}, "Mn on He": {"energy_in_the_laboratory_eV": 1473, "eV_Å²": {"r²SCAN": 223.0, "ZBL": 254.0}}}}, {"energy_eV": 300, "area_Å²": {"r²SCAN": 0.563, "LDA": 0.559, "PBE0": 0.562, "ωB97M-V": 0.563, "Hartree–Fock": 0.571, "MP2": 0.562, "CCSD(T)": 0.564, "ZBL": 0.619, "Kr–C": 0.675, "Molière": 0.717}, "formulas'_errors_in_%_of_r²SCAN's_area": {"ZBL": 9.9, "Kr–C": 19.8, "Molière": 27.2}, "nuclear_stopping": {"He on Mn": {"energy_in_the_laboratory_eV": 322, "eV_Å²": {"r²SCAN": 23.0, "ZBL": 25.2}}, "Mn on He": {"energy_in_the_laboratory_eV": 4418, "eV_Å²": {"r²SCAN": 315.0, "ZBL": 346.0}}}}, {"energy_eV": 1000, "area_Å²": {"r²SCAN": 0.221, "LDA": 0.22, "PBE0": 0.22, "ωB97M-V": 0.221, "Hartree–Fock": 0.222, "MP2": 0.22, "CCSD(T)": 0.221, "ZBL": 0.224, "Kr–C": 0.237, "Molière": 0.233}, "formulas'_errors_in_%_of_r²SCAN's_area": {"ZBL": 1.4, "Kr–C": 7.5, "Molière": 5.8}, "nuclear_stopping": {"He on Mn": {"energy_in_the_laboratory_eV": 1073, "eV_Å²": {"r²SCAN": 30.0, "ZBL": 30.4}}, "Mn on He": {"energy_in_the_laboratory_eV": 14726, "eV_Å²": {"r²SCAN": 411.0, "ZBL": 417.0}}}}, {"energy_eV": 3000, "area_Å²": {"r²SCAN": 0.0742, "LDA": 0.074, "PBE0": 0.0742, "ωB97M-V": 0.0742, "Hartree–Fock": 0.0744, "MP2": 0.0742, "CCSD(T)": 0.0742, "ZBL": 0.0731, "Kr–C": 0.076, "Molière": 0.0727}, "formulas'_errors_in_%_of_r²SCAN's_area": {"ZBL": -1.5, "Kr–C": 2.5, "Molière": -2.0}, "nuclear_stopping": {"He on Mn": {"energy_in_the_laboratory_eV": 3219, "eV_Å²": {"r²SCAN": 30.2, "ZBL": 29.8}}, "Mn on He": {"energy_in_the_laboratory_eV": 44177, "eV_Å²": {"r²SCAN": 415.0, "ZBL": 409.0}}}}]}, "electronic_states": {"about": "In r²SCAN. The screening is the energy as a share of the bare nuclei's repulsion. The spin is the excess of electrons with one spin over those with the other, or 2S. Where S² is well over S(S + 1), the determinant mixes several spin states, and its spin needn't be the true ground state's. Other methods' spins are given where their lowest configuration's differs. A dipole is positive if the second atom's end is. The next configuration's energy is over the lowest's, and is given only where one that was run lies within 1 eV. It has to differ in its numbers of σ, π, δ or φ electrons, or of doubly filled orbitals.", "values": [{"distance_Å": 0.05, "screening": 0.696, "electrons": "13 σ, 11 π, 3 δ", "spin": 3, "S²": 3.75, "highest_filled_level_eV": -3.5, "dipole_D": 0.68, "next_configuration_eV": 0.24, "starts_tried": 26}, {"distance_Å": 0.07, "screening": 0.617, "electrons": "13 σ, 11 π, 3 δ", "spin": 3, "S²": 3.75, "highest_filled_level_eV": -3.24, "dipole_D": 0.85, "next_configuration_eV": 0.02, "starts_tried": 21}, {"distance_Å": 0.1, "screening": 0.522, "electrons": "13 σ, 12 π, 2 δ", "spin": 3, "S²": 3.75, "highest_filled_level_eV": -3.79, "dipole_D": 0.63, "next_configuration_eV": 0.94, "starts_tried": 26}, {"distance_Å": 0.125, "screening": 0.46, "electrons": "13 σ, 12 π, 2 δ", "spin": 3, "S²": 3.75, "highest_filled_level_eV": -3.97, "dipole_D": 0.55, "starts_tried": 15}, {"distance_Å": 0.15, "screening": 0.41, "electrons": "13 σ, 12 π, 2 δ", "spin": 3, "S²": 3.75, "highest_filled_level_eV": -3.97, "dipole_D": 0.5, "starts_tried": 16}, {"distance_Å": 0.2, "screening": 0.328, "electrons": "13 σ, 12 π, 2 δ", "spin": 3, "S²": 3.75, "highest_filled_level_eV": -3.45, "dipole_D": 0.46, "starts_tried": 21}, {"distance_Å": 0.25, "screening": 0.26, "electrons": "13 σ, 12 π, 2 δ", "spin": 3, "S²": 3.75, "highest_filled_level_eV": -3.23, "dipole_D": 0.49, "spin_in_other_methods": {"Hartree–Fock": 1}, "next_configuration_eV": 0.81, "starts_tried": 21}, {"distance_Å": 0.3, "screening": 0.206, "electrons": "13 σ, 12 π, 2 δ", "spin": 3, "S²": 3.75, "highest_filled_level_eV": -3.11, "dipole_D": 0.56, "spin_in_other_methods": {"Hartree–Fock": 1}, "next_configuration_eV": 0.57, "starts_tried": 27}, {"distance_Å": 0.35, "screening": 0.163, "electrons": "13 σ, 12 π, 2 δ", "spin": 1, "S²": 1.44, "highest_filled_level_eV": -4.3, "dipole_D": 0.98, "spin_in_other_methods": {"LDA": 3, "PBE0": 3, "Hartree–Fock": 3, "MP2": 3, "CCSD(T)": 3}, "next_configuration_eV": 0.04, "starts_tried": 26}, {"distance_Å": 0.4, "screening": 0.131, "electrons": "14 σ, 12 π, 1 δ", "spin": 1, "S²": 1.3, "highest_filled_level_eV": -4.68, "dipole_D": 1.24, "spin_in_other_methods": {"MP2": 3}, "next_configuration_eV": 0.18, "starts_tried": 24}, {"distance_Å": 0.45, "screening": 0.106, "electrons": "14 σ, 12 π, 1 δ", "spin": 1, "S²": 1.14, "highest_filled_level_eV": -5.03, "dipole_D": 1.53, "next_configuration_eV": 0.37, "starts_tried": 23}, {"distance_Å": 0.5, "screening": 0.087, "electrons": "14 σ, 12 π, 1 δ", "spin": 1, "S²": 1.01, "highest_filled_level_eV": -5.24, "dipole_D": 1.77, "next_configuration_eV": 0.54, "starts_tried": 18}, {"distance_Å": 0.6, "screening": 0.0612, "electrons": "14 σ, 12 π, 1 δ", "spin": 1, "S²": 0.96, "highest_filled_level_eV": -5.28, "dipole_D": 1.98, "next_configuration_eV": 0.58, "starts_tried": 19}, {"distance_Å": 0.7, "screening": 0.0445, "electrons": "14 σ, 12 π, 1 δ", "spin": 1, "S²": 1.14, "highest_filled_level_eV": -5.01, "dipole_D": 1.81, "spin_in_other_methods": {"Hartree–Fock": 3}, "next_configuration_eV": 0.14, "starts_tried": 18}, {"distance_Å": 0.8, "screening": 0.0324, "electrons": "14 σ, 11 π, 2 δ", "spin": 3, "S²": 3.77, "highest_filled_level_eV": -4.62, "dipole_D": 1.87, "next_configuration_eV": 0.24, "starts_tried": 21}, {"distance_Å": 0.9, "screening": 0.0234, "electrons": "14 σ, 11 π, 2 δ", "spin": 3, "S²": 3.79, "highest_filled_level_eV": -4.37, "dipole_D": 1.37, "next_configuration_eV": 0.33, "starts_tried": 21}, {"distance_Å": 1.0, "screening": 0.017, "electrons": "14 σ, 11 π, 2 δ", "spin": 3, "S²": 3.85, "highest_filled_level_eV": -4.13, "dipole_D": 0.76, "spin_in_other_methods": {"Hartree–Fock": 5}, "next_configuration_eV": 0.42, "starts_tried": 23}, {"distance_Å": 1.1, "screening": 0.0126, "electrons": "14 σ, 11 π, 2 δ", "spin": 3, "S²": 3.97, "highest_filled_level_eV": -3.84, "dipole_D": 0.04, "spin_in_other_methods": {"Hartree–Fock": 5}, "next_configuration_eV": 0.36, "starts_tried": 21}, {"distance_Å": 1.2, "screening": 0.00947, "electrons": "15 σ, 10 π, 2 δ", "spin": 5, "S²": 8.79, "highest_filled_level_eV": -4.06, "dipole_D": -2.5, "spin_in_other_methods": {"LDA": 3, "ωB97M-V": 3, "MP2": 3}, "next_configuration_eV": 0.16, "starts_tried": 21}, {"distance_Å": 1.3, "screening": 0.00697, "electrons": "15 σ, 10 π, 2 δ", "spin": 5, "S²": 8.8, "highest_filled_level_eV": -4.22, "dipole_D": -2.57, "next_configuration_eV": 0.38, "starts_tried": 20}, {"distance_Å": 1.4, "screening": 0.00529, "electrons": "15 σ, 10 π, 2 δ", "spin": 5, "S²": 8.8, "highest_filled_level_eV": -4.05, "dipole_D": -2.59, "next_configuration_eV": 0.48, "starts_tried": 20}, {"distance_Å": 1.5, "screening": 0.00415, "electrons": "15 σ, 10 π, 2 δ", "spin": 5, "S²": 8.8, "highest_filled_level_eV": -3.95, "dipole_D": -2.57, "next_configuration_eV": 0.58, "starts_tried": 20}, {"distance_Å": 1.6, "screening": 0.00337, "electrons": "15 σ, 10 π, 2 δ", "spin": 5, "S²": 8.79, "highest_filled_level_eV": -3.9, "dipole_D": -2.5, "next_configuration_eV": 0.67, "starts_tried": 21}, {"distance_Å": 1.8, "screening": 0.00242, "electrons": "15 σ, 10 π, 2 δ", "spin": 5, "S²": 8.79, "highest_filled_level_eV": -3.92, "dipole_D": -2.24, "next_configuration_eV": 0.84, "starts_tried": 21}, {"distance_Å": 2.0, "screening": 0.00183, "electrons": "15 σ, 10 π, 2 δ", "spin": 5, "S²": 8.78, "highest_filled_level_eV": -4.01, "dipole_D": -1.91, "starts_tried": 21}, {"distance_Å": 2.2, "screening": 0.0014, "electrons": "15 σ, 10 π, 2 δ", "spin": 5, "S²": 8.78, "highest_filled_level_eV": -4.13, "dipole_D": -1.55, "starts_tried": 20}, {"distance_Å": 2.4, "screening": 0.00106, "electrons": "15 σ, 10 π, 2 δ", "spin": 5, "S²": 8.78, "highest_filled_level_eV": -4.24, "dipole_D": -1.22, "starts_tried": 20}, {"distance_Å": 2.6, "screening": 0.000783, "electrons": "15 σ, 10 π, 2 δ", "spin": 5, "S²": 8.78, "highest_filled_level_eV": -4.33, "dipole_D": -0.93, "starts_tried": 20}, {"distance_Å": 2.8, "screening": 0.000566, "electrons": "15 σ, 10 π, 2 δ", "spin": 5, "S²": 8.78, "highest_filled_level_eV": -4.4, "dipole_D": -0.68, "starts_tried": 20}, {"distance_Å": 3.0, "screening": 0.000398, "electrons": "15 σ, 10 π, 2 δ", "spin": 5, "S²": 8.78, "highest_filled_level_eV": -4.45, "dipole_D": -0.48, "starts_tried": 17}, {"distance_Å": 3.25, "screening": 0.00025, "electrons": "15 σ, 10 π, 2 δ", "spin": 5, "S²": 8.78, "highest_filled_level_eV": -4.49, "dipole_D": -0.31, "starts_tried": 17}]}, "convergence_with_the_basis": [{"distance_Å": 0.125, "r²SCAN_eV": {"double_zeta": 2652.4, "triple_zeta": 2649.3, "quadruple_zeta": 2648.8}, "triple_over_quadruple_in_%": 0.0}, {"distance_Å": 0.35, "r²SCAN_eV": {"double_zeta": 338.5, "triple_zeta": 335.6, "quadruple_zeta": 334.9}, "triple_over_quadruple_in_%": 0.2}, {"distance_Å": 0.8, "r²SCAN_eV": {"double_zeta": 29.49, "triple_zeta": 29.11, "quadruple_zeta": 29.07}, "triple_over_quadruple_in_%": 0.2}, {"distance_Å": 1.4, "r²SCAN_eV": {"double_zeta": 2.731, "triple_zeta": 2.72, "quadruple_zeta": 2.715}, "triple_over_quadruple_in_%": 0.2}], "against_VASP": {"about": "How close VASP's PAW files can come. These are other runs than those above: r²SCAN without spin and with Fermi smearing of 0.3 eV, for the pair and its atoms, so that both codes treat spin and occupations alike. The values are free energies. VASP had its PBE-made files, a cubic box of 11 Å and the stated cutoff. Its error is against PySCF with all electrons, and includes those of its frozen cores, its overlapping spheres, its cutoff and its box, and that of PySCF's basis. The box's reached 3.5% in tests with Cs, at 3 eV. VASP's error is given as a percentage only where the all-electron repulsion is over 3 eV. A null is a run that didn't converge or finish, as VASP's may not where its spheres overlap far.", "values": [{"distance_Å": 0.4, "all_electrons_eV": 230.6, "VASP_eV": {"He and Mn at 400 eV": 187.5, "He and Mn_pv at 400 eV": 311.5, "He_GW and Mn_sv_GW at 900 eV": 325.0}, "error_in_%": {"He and Mn at 400 eV": -18.7, "He and Mn_pv at 400 eV": 35.1, "He_GW and Mn_sv_GW at 900 eV": 41.0}}, {"distance_Å": 0.45, "all_electrons_eV": 164.9, "VASP_eV": {"He and Mn at 400 eV": 142.1, "He and Mn_pv at 400 eV": 232.8, "He_GW and Mn_sv_GW at 900 eV": 235.6}, "error_in_%": {"He and Mn at 400 eV": -13.8, "He and Mn_pv at 400 eV": 41.2, "He_GW and Mn_sv_GW at 900 eV": 42.9}}, {"distance_Å": 0.5, "all_electrons_eV": 120.9, "VASP_eV": {"He and Mn at 400 eV": 108.4, "He and Mn_pv at 400 eV": 175.0, "He_GW and Mn_sv_GW at 900 eV": 170.8}, "error_in_%": {"He and Mn at 400 eV": -10.3, "He and Mn_pv at 400 eV": 44.8, "He_GW and Mn_sv_GW at 900 eV": 41.3}}, {"distance_Å": 0.6, "all_electrons_eV": 69.08, "VASP_eV": {"He and Mn at 400 eV": 64.1, "He and Mn_pv at 400 eV": 99.01, "He_GW and Mn_sv_GW at 900 eV": 91.32}, "error_in_%": {"He and Mn at 400 eV": -7.2, "He and Mn_pv at 400 eV": 43.3, "He_GW and Mn_sv_GW at 900 eV": 32.2}}, {"distance_Å": 0.7, "all_electrons_eV": 41.41, "VASP_eV": {"He and Mn at 400 eV": 38.39, "He and Mn_pv at 400 eV": 55.26, "He_GW and Mn_sv_GW at 900 eV": 50.48}, "error_in_%": {"He and Mn at 400 eV": -7.3, "He and Mn_pv at 400 eV": 33.4, "He_GW and Mn_sv_GW at 900 eV": 21.9}}, {"distance_Å": 0.8, "all_electrons_eV": 25.11, "VASP_eV": {"He and Mn at 400 eV": 23.24, "He and Mn_pv at 400 eV": 30.26, "He_GW and Mn_sv_GW at 900 eV": 28.2}, "error_in_%": {"He and Mn at 400 eV": -7.4, "He and Mn_pv at 400 eV": 20.5, "He_GW and Mn_sv_GW at 900 eV": 12.3}}, {"distance_Å": 0.9, "all_electrons_eV": 15.05, "VASP_eV": {"He and Mn at 400 eV": 14.22, "He and Mn_pv at 400 eV": 16.48, "He_GW and Mn_sv_GW at 900 eV": 15.87}, "error_in_%": {"He and Mn at 400 eV": -5.5, "He and Mn_pv at 400 eV": 9.6, "He_GW and Mn_sv_GW at 900 eV": 5.4}}, {"distance_Å": 1.0, "all_electrons_eV": 8.825, "VASP_eV": {"He and Mn at 400 eV": 8.703, "He and Mn_pv at 400 eV": 9.116, "He_GW and Mn_sv_GW at 900 eV": 9.001}, "error_in_%": {"He and Mn at 400 eV": -1.4, "He and Mn_pv at 400 eV": 3.3, "He_GW and Mn_sv_GW at 900 eV": 2.0}}, {"distance_Å": 1.1, "all_electrons_eV": 5.049, "VASP_eV": {"He and Mn at 400 eV": 5.207, "He and Mn_pv at 400 eV": 5.167, "He_GW and Mn_sv_GW at 900 eV": 5.102}, "error_in_%": {"He and Mn at 400 eV": 3.1, "He and Mn_pv at 400 eV": 2.3, "He_GW and Mn_sv_GW at 900 eV": 1.0}}, {"distance_Å": 1.2, "all_electrons_eV": 2.817, "VASP_eV": {"He and Mn at 400 eV": 3.006, "He and Mn_pv at 400 eV": 2.946, "He_GW and Mn_sv_GW at 900 eV": 2.854}}, {"distance_Å": 1.3, "all_electrons_eV": 1.542, "VASP_eV": {"He and Mn at 400 eV": 1.663, "He and Mn_pv at 400 eV": 1.641, "He_GW and Mn_sv_GW at 900 eV": 1.567}}, {"distance_Å": 1.4, "all_electrons_eV": 0.844, "VASP_eV": {"He and Mn at 400 eV": 0.905, "He and Mn_pv at 400 eV": 0.897, "He_GW and Mn_sv_GW at 900 eV": 0.857}}, {"distance_Å": 1.5, "all_electrons_eV": 0.484, "VASP_eV": {"He and Mn at 400 eV": 0.511, "He and Mn_pv at 400 eV": 0.515, "He_GW and Mn_sv_GW at 900 eV": 0.49}}, {"distance_Å": 1.6, "all_electrons_eV": 0.314, "VASP_eV": {"He and Mn at 400 eV": 0.325, "He and Mn_pv at 400 eV": 0.328, "He_GW and Mn_sv_GW at 900 eV": 0.316}}]}, "run_times": ["a free atom's levels in PySCF, in r²SCAN and then Hartree–Fock, to choose its frozen core, 2 runs (1 atoms): 2 to 7 s each on 16 vCPUs (AMD EPYC).", "all-electron runs of a free atom in PySCF: a search of its configurations in r²SCAN, and then LDA, PBE0, ωB97M-V, Hartree–Fock, MP2 and CCSD(T), 2 runs (1 atoms): 6 to 100 s each on 16 vCPUs (AMD EPYC, Intel Xeon).", "all-electron runs of the pair at each distance in PySCF: a search of its configurations in r²SCAN, and then LDA, PBE0, ωB97M-V, Hartree–Fock, MP2 and CCSD(T) (2 atoms): 2,148 s on 16 vCPUs (Intel Xeon).", "a search of the pair's configurations, in all-electron Hartree–Fock in PySCF (2 atoms): 351 s on 16 vCPUs (AMD EPYC).", "all-electron runs of a free atom in PySCF, from each high-spin filling of its s and d orbitals: r²SCAN, LDA, PBE0, ωB97M-V, Hartree–Fock, MP2 and CCSD(T) (1 atoms): 86 s on 16 vCPUs (AMD EPYC).", "all-electron r²SCAN single points without spin in PySCF, of the pair and its atoms (2 atoms): 42 s on 16 vCPUs (AMD EPYC)."]}